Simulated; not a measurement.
{"property": "adsorption energy", "adsorbate": "InCl3", "adsorbate_name": "indium trichloride", "adsorbate_formula": "Cl3In", "surface": "bare W(110)", "series": ["Adsorption of the compounds MCl3 on bare W(110), changing the central atom M", "Adsorption of InCl3 on the close-packed faces of bare metals, changing the metal", "Adsorption of InCl3 on the metals, nitrides and oxides that meet in selective deposition, changing the surface"], "definition": "The energy of the slab with one adsorbate, less those of the relaxed clean slab and the free adsorbate, so that a negative one means binding. It has no zero-point, thermal or spin–orbit term.", "method": "Plane-wave PAW DFT, with a dipole correction and Gaussian smearing of 0.2 eV, extrapolated to none. r²SCAN+rVV10 relaxed the slabs at a cutoff of 570 eV with a Γ-centred 3×3 mesh. rev-vdW-DF2 and vdW-DF2 each relaxed the lowest structure and its references again, with no search of its own (so a looser form may be lower in it) and with the slab scaled to its own lattice, at 510 eV (570 for vdW-DF2). The free adsorbate is in a box, at Γ with 0.01 eV of smearing. The DFT code's cutoffs are the middle of a smooth edge, and its single points have its search for lower electronic states. The slab's runs have no spin.", "slab": "The slab was cut from the bulk crystal, with 4 atomic layers. The lowest 2 are held at the bulk's places. Its cell has 64 W, and one adsorbate on one side, which is 0.88 per nm².", "search": "The learned potential PET-MAD with D3 and another learned potential proposed poses from 208 starts and 48 further moves. DFT took a few steps in 11 trials, and went on to relax 3. The search was for the whole molecule, and didn't look for its reactions, whose products may lie much lower. Starts were put in contact, so a barrier may lie between the gas and a structure here.", "known_errors": "Against 21 measured energies of atoms, CH₃, CO and NO on late transition metals, most at a higher coverage than ours, r²SCAN+rVV10 failed our check. It missed them by 0.55 eV on average (23% of their mean), always binding too strongly, and changes between like cases by 0.14 eV (38%). The other methods' errors in the energies were 20% in rev-vdW-DF2, 8% in vdW-DF2 and 8% in RPBE. For CO and NO alone r²SCAN+rVV10's error was 51%, and it put CO on another site on 4 of 5 metals where it is measured on top. None of those adsorbates had Cl or In. Against the RPA on its own structures, on Cu, Ru, Mo and TiN, r²SCAN+rVV10 bound molecules more strongly by 0.42 eV on average (44%, in 38 cases), and atoms and radicals by 0.45 eV (12%, in 17). rev-vdW-DF2 did so by 21% and 13%. In 70 random cases, two searches that were at least as thorough as this one differed by over 0.05 eV in five (by up to 1.2 eV, or about 50%), and in a sixth only one of them found a minimum with the molecule whole. So a lower structure is missed in a few per cent or more. In 25 cases, 1.3 to 2 times the area moved the energy by 0.02 eV on average (1%), and 0.19 at most. On ten metallic faces two more held layers moved CO's and O's energies by 0.06 eV on average (2%), and by 0.13 at most.", "notes": ["The energies count from a single molecule, but its vapour can be largely dimers or larger clusters, from which it would bind less strongly."], "outcome": "No start stayed whole when DFT relaxed it, even one that began with no bond to the surface, so there is no value for the whole adsorbate. The rest is for the lowest product of those starts or of the same at other sites, which needn't be the lowest that there is.", "energy_of_that_product_eV": {"r²SCAN+rVV10": -6.03, "rev-vdW-DF2": -5.69, "vdW-DF2": -4.43}, "agreement": "The 3 functionals agree on the sign. They span 1.60 eV, or 27% of r²SCAN+rVV10's value.", "in_r²SCAN+rVV10": {"geometry": {"about": "A bond here is a distance within 0.4 Å of the sum of two covalent radii, or 0.3 Å with H.", "binding": "It is split into In (bonded to the surface's W) and 3 × Cl (bonded to the surface's W). Within the adsorbate 3 In–Cl bonds opened.", "bonds_to_the_surface": {"adsorbate In (which had bonds to 3 Cl) to surface W": {"ang": [2.8, 2.81, 3.06, 3.21], "bond_index_ICOBI": [0.51, 0.51, 0.37, 0.31]}, "adsorbate Cl (which had bonds to 1 In) to surface W": {"ang": [2.48, 2.49, 2.5, 2.54, 2.55, 2.57, 2.59, 2.59, 2.64], "bond_index_ICOBI": [0.36, 0.35, 0.34, 0.31, 0.31, 0.3, 0.28, 0.28, 0.25]}}, "height_of_its_lowest_Cl_over_the_outermost_W_ang": 1.91, "largest_move_in_the_slab_but_for_H_ang": {"W": 0.1}, "shortest_distance_to_its_periodic_images_ang": 3.62}, "rVV10's_term_within_the_whole_eV": -0.78, "bader_charges_e": {"net_on_the_adsorbate's_atoms": -1.8, "at_its_closest_bonds_before_and_after": {"adsorbate Cl (which had bonds to 1 In)": [-0.54, -0.63], "adsorbate In (which had bonds to 3 Cl)": [1.62, 0.1], "surface W": [-0.06, -0.07]}}, "dipole_of_the_free_adsorbate_debye": 0.0, "work_function_clean_and_covered_eV": [4.99, 4.47], "d_band_centre_of_the_clean_site_from_the_fermi_level_eV": {"W": 0.0}, "other_relaxed_structures": [{"binding": "It is split into In (bonded to the surface's W) and 3 × Cl (bonded to the surface's W). Within the adsorbate 3 In–Cl bonds opened.", "energy_from_the_same_zero_eV": -5.65}], "structure": {"about": "In Å, from the slab's nearest atom, with z along the outward normal.", "cell_ang": [[10.951, 0.0, 0.0], [-3.65, 10.325, 0.0], [0.0, 0.0, 28.0]], "adsorbate": ["In 0.19 3.75 2.25", "Cl -3.96 0.86 1.91", "Cl -3.08 6.00 1.92", "Cl 1.35 -0.79 1.92"], "nearest_atoms_of_the_slab": ["W 0.00 0.00 0.00", "W -2.63 -0.06 0.01", "W -1.68 5.12 0.04", "W 2.84 -0.02 0.01", "W -4.52 5.13 0.01", "W -5.46 -0.02 0.02", "W -3.62 2.56 -0.01", "W -2.66 7.72 0.04", "W -0.87 2.54 -0.04", "W 0.99 5.20 -0.02", "W 1.89 2.60 -0.01", "W -5.48 7.75 -0.03", "W -6.37 2.60 -0.04", "W 3.77 -2.60 -0.04"]}}, "as_the_other_functionals_relaxed_it": {"rev-vdW-DF2": {"lattice_longer_by_percent": 0.3, "bond_from_its_In_to_W_ang": 2.85}, "vdW-DF2": {"lattice_longer_by_percent": 2.7, "bond_from_its_Cl_to_W_ang": 2.57}}, "orbital_levels_from_the_vacuum_eV": {"about": "An empty level within 1.2 eV of the vacuum is left out.", "r²SCAN+rVV10": {"free_adsorbate": {"highest_filled": -8.33, "lowest_empty": -3.54}}}, "runs_below": "They are those on the slab with its adsorbate, and any that ran out of memory. The references' had like inputs, and are left out with their warnings. The first steps were stopped after six on purpose, which the DFT code can call a failure.", "run_times": ["relaxations with a learned potential, and not DFT (68 atoms): 33 s on one shared H100.", "search for poses with the learned potential PET-MAD-S 1.6.0 and D3 (68 atoms): 373 s on 16 vCPUs (AMD EPYC).", "r²SCAN+rVV10 first steps from several poses in the DFT code, 4 runs (68 atoms): 337 to 1,165 s each on 8 vCPUs (AMD EPYC).", "r²SCAN+rVV10 relaxation, 2 runs (68 atoms): 426 to 1,219 s each on 8 vCPUs (AMD EPYC).", "run in the DFT code that needed more memory, 2 runs: 329 to 431 s each on 8 vCPUs (AMD EPYC).", "r²SCAN+rVV10 single point (68 atoms): 420 s on 16 vCPUs (AMD EPYC).", "r²SCAN+rVV10 single point (68 atoms): 407 s on 8 vCPUs (AMD EPYC).", "rev-vdW-DF2 relaxation (68 atoms): 184 s on 8 vCPUs (AMD EPYC).", "rev-vdW-DF2 single point (68 atoms): 94 s on 8 vCPUs (AMD EPYC).", "vdW-DF2 relaxation (68 atoms): 467 s on 8 vCPUs (AMD EPYC).", "vdW-DF2 single point (68 atoms): 58 s on 16 vCPUs (AMD EPYC)."]}